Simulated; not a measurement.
{"formula": "Cr", "space_group": "Im-3m", "property": "dilute substitutional solute", "of": {"solute": "Ag"}, "method": {"name": "r²SCAN supercell, relaxed in a fixed cell and corrected for its strain", "program": "dft", "known_error": "In pure non-magnetic metals, plain r²SCAN missed 22 measured heats of solution by 0.13 eV on average and up to 0.5, 32 changes of volume by 0.6 Å³ and up to 3.8, with transition metals' the worst, and 18 bindings with a vacancy by 0.07 eV and up to 0.2, and all three heats at saturation were 0.3 to 0.7 eV too high; no magnet was checked in this functional."}, "notes": ["One atom of Ag took the place of one of Cr in an antiferromagnetic supercell of 64 atoms that repeats every 10.3 Å, and the atoms were relaxed in the fixed cell.", "No site between the atoms was calculated. Each relaxation kept its starting symmetry, so a lower form with less would have been missed. Zero-point motion and the entropy of vibrations are left out.", "The remaining notes are on the crystal's structure and ground state.", "r²SCAN can give a metal moments that are too large, or that the real one lacks, and can choose the wrong order.", "r²SCAN's large moments on Cr made several metals' volumes over 5% too large in our tests."], "caution": "The crystal's structure or ground state is in some doubt; see the notes after the results.", "values": {"replaces": "Cr", "heat_of_solution_from_its_element_eV": 1.8, "heat_of_solution_at_saturation_eV": 1.8, "change_of_volume_Å3_per_solute_atom": 11.3, "solute_moment_μB": 0.2}, "structure": {"cell": {"a": 2.961}, "sites": [["Cr", "2a", 0, 0, 0]], "relaxed_in": "r²SCAN", "starting_structure": "a measured one from the Crystallography Open Database"}, "ground_state": {"method": "r²SCAN", "program": "dft", "energy_above_hull_meV_per_atom": 0, "magnetic_order": "antiferromagnetic"}, "notes_on_the_results": {"notes": ["Its heat of solution is 1.80 eV, counted from fcc Ag (space group Fm-3m). None of the compounds of Ag that were calculated would form first, so the heat at saturation is the same. The higher that is, the less dissolves.", "Relaxing moves the nearest atoms: 14 Cr by 0.04 Å outwards on average. By the cell's stress and the host's bulk modulus, each atom of Ag would swell the crystal by 11.3 Å³, or 87% of a mean atom's volume. For the fixed cell's strain, 0.03 eV has been taken off its energy there. For so large a misfit, larger cells changed the heats by up to 0.2 eV in our tests. The Ag has a moment of 0.19 μB. A real solute's may fluctuate or be screened, which this calculation can't show, and its size and heat depend on it.", "The remaining notes are on the crystal's structure and ground state.", "Its volume ends 8% larger than in the measured structure from which it began, which is beyond the usual error.", "Learned potentials relaxed some other structures of this formula and put them higher, and DFT didn't calculate them, so one may still be lower."]}, "run_times": {"this_property": ["Choice of a supercell: 4 s on 16 vCPUs (AMD EPYC).", "r²SCAN single point, 3 runs (2 atoms, 6,912 k-points, spin-polarised): 6 to 7 s each on 4 vCPUs (AMD EPYC), summing to 19 s.", "r²SCAN single point, 3 runs (64 atoms, spin-polarised): from 25 s (3×3×3 k-mesh) to 93 s (6×6×6 k-mesh) on 16 vCPUs (AMD EPYC), summing to 2.5 min.", "r²SCAN relaxation in a fixed cell, 2 runs (64 atoms, 3×3×3 k-mesh, spin-polarised): 43 s (4 steps) and 46 s (5 steps) on 16 vCPUs (AMD EPYC).", "Together these used 66 vCPU-minutes.", "Its runs, timed or not, include those on the perfect crystal, but not any shared ones behind its elements' energies and its competing phases."]}}